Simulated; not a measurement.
{"formula": "In4Ga3Sn2", "space_group": "C2/c", "property": "plasma frequency and Fermi velocity", "method": {"name": "r²SCAN", "program": "The DFT code and BoltzTraP2 26.3.1", "known_error": "In our tests on 28 metals, its plasma frequencies missed the measured ones by 13% in the median and were mostly too high, most of all in the magnets Fe and FeSn, at 1.7 and 2.6 times the measured."}, "notes": ["The sums over the Fermi surface are at 300 K, without spin–orbit coupling. The plasma frequency is Drude's, unscreened. All electrons are taken to have one mean free path λ, which isn't calculated. Correlations that make electrons heavier are left out.", "The remaining notes are on the crystal's structure and ground state.", "r²SCAN puts grey tin, the reference for Sn, about 0.1 eV per atom too far below white tin, the metal (against the real difference in Mehl et al., arXiv:2010.07168). So a metal's formation energy can be about 0.1 eV too high for each Sn atom, as our fit to measured intermetallics also finds, with a wide scatter. That changes its energy above the hull only where elemental Sn is a competing phase."], "caution": "Some of these results are doubtful; see the notes after them.", "structure": {"cell": {"a": 11.637, "b": 13.999, "c": 5.972, "beta": 114.96}, "sites": [["In", "8f", 0.0511, 0.1778, 0.0422], ["In", "8f", 0.1595, 0.3209, 0.678], ["Ga", "4e", 0, 0.5161, 0.25], ["Ga", "8f", 0.1258, 0.0031, 0.3495], ["Sn", "8f", 0.1859, 0.3894, 0.2088]], "relaxed_in": "r²SCAN", "starting_structure": "a calculated one from the Alexandria database"}, "values": {"plasma_frequency_eV": 5.4, "rms_fermi_velocity_1e5_m_per_s": 8.2, "resistivity_times_mean_free_path_1e-16_ohm_m2": 14.8, "lowest_plasma_frequency_eV": 4.91, "highest_plasma_frequency_eV": 6.22, "resistivity_times_mean_free_path_along_best_axis_1e-16_ohm_m2": 11.8, "resistivity_times_mean_free_path_along_worst_axis_1e-16_ohm_m2": 16.9}, "ground_state": {"method": "r²SCAN", "program": "dft", "energy_above_hull_meV_per_atom": 87, "magnetic_order": "none"}, "notes_on_the_results": {"notes": ["The plasma frequency is 6.22 eV at 5° from c, 4.96 at 5° from the normal to the bc plane and 4.91 along b, with a root mean square of 5.40. On their own k-mesh, these sums have 0.41 states per eV and atom at the Fermi level.", "The resistivity times λ is 11.8 × 10⁻¹⁶ Ω m² at 6° from c, 16.8 along b and 16.9 at 6° from the normal to the bc plane, with a harmonic mean of 14.8.", "A check of the slopes at some points suggests that the interpolation makes the plasma frequency about 4% too low."]}, "run_times": {"this_property": ["r²SCAN single point with band energies, 18 runs (18 atoms, 105 k-points): from 14 s (bands at 60 k-points) to 4.3 min (bands at 1,418 k-points) on 16 vCPUs, summing to 34 min.", "BoltzTraP2, band interpolation and Boltzmann transport, 5 runs (18 atoms, 11 bands): from 3 s (60 irreducible k-points) to 63 s (3,104 irreducible k-points) on 4 vCPUs (AMD EPYC), summing to 89 s.", "BoltzTraP2, band interpolation and Boltzmann transport (18 atoms, 11 bands, 8,512 irreducible k-points): 3.2 min on 32 vCPUs (AMD EPYC).", "Together these used 11 vCPU-hours."]}}